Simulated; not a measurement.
{"formula": "Cu2CdSiSe4", "space_group": "Pmn2_1", "property": "point defect", "of": {"defect": "Cd vacancy"}, "method": {"name": "r²SCAN supercell at one k-point, searched from several starting structures in PBEsol, corrected for its size, and set against HSE06's band edges", "program": "VASP 6.6.1, with our DFT code for the band edges and the permittivity, and pydefect 0.10.1 for the correction", "known_error": "This sort of defect wasn't checked systematically, but donors' levels deeper than 0.1 eV were 0.4 eV from measured ones on average, and anion vacancies' 0.6 eV; formation energies were 0.5 eV off for Schottky and Frenkel pairs, nearly all in halides, and a like calculation of neutral oxygen vacancies was 0.8 eV off."}, "notes": ["Charges from +2 to −2 were calculated, in a supercell of 48 atoms whose images lie 9.5 Å apart. There, at one mean-value k-point, away from Γ, VASP relaxed 18 defect structures with PBEsol, and then, with r²SCAN, the best at each charge that the defect held. A relaxation stops, often at its first step in the second functional, once it is predicted to gain under 4 meV more in the first or 8 meV in the second, and that gain is counted. One that runs out of steps may have up to 50 meV left. The size correction (after Kumagai and Oba) uses a static permittivity of 10.0 to 11.0 by axis.", "At a charge of 0 or above, the vacancy's holes can bond the anions around it in many ways. So further starting structures brought those anions together, or moved one towards the empty site. The most promising new structures, if any, were also relaxed in r²SCAN, and count where it finds them clearly lower. A still lower one isn't ruled out.", "The remaining notes are on the crystal's structure and ground state.", "r²SCAN puts Cu's and Ag's filled d levels too high, so such a compound's gap is typically 0.6 to 1.1 eV too narrow, and can close."], "caution": "Some of these results are doubtful; see the notes after them.", "values": {"host_band_gap_eV": 1.57, "stable_charges": [0, -1, -2], "further_charges_may_be_stable": true, "transition_levels": [{"charges": "0/-1", "above_valence_band_eV": null, "below_conduction_band_eV": null}, {"charges": "-1/-2", "above_valence_band_eV": 0.3, "below_conduction_band_eV": 1.27}], "formation_energy_with_fermi_level_at_valence_band_top_eV": {"0": null, "-1": 2.02, "-2": 2.32}, "formation_energy_with_fermi_level_in_mid_gap_eV": 0.75, "growth_for_these_energies": {"favours_the_defect": "most", "chemical_potentials_from_elements_at_0_K_eV": {"Cd": -0.97}, "in_equilibrium_with": ["solid Cd₄SiSe₆ from the Materials Project", "solid Cu₃SiSe₄ from OQMD", "solid SiSe₂ (structure by analogy)"]}, "opposite_growth": {"chemical_potentials_from_elements_at_0_K_eV": {"Cd": -0.89}, "in_equilibrium_with": ["elemental Cu", "solid Cu₄Si from our own calculations", "solid Cd₄SiSe₆ from the Materials Project"], "adds_to_formation_energy_eV": 0.08}, "unpaired_electrons": {"-1": 1, "-2": 0}}, "structure": {"cell": {"a": 8.016, "b": 6.809, "c": 6.569}, "sites": [["Cu", "4b", 0.2521, 0.1755, 0], ["Cd", "2a", 0, 0.6514, 0.0052], ["Si", "2a", 0, 0.3218, 0.5073], ["Se", "2a", 0, 0.2924, 0.1576], ["Se", "2a", 0, 0.6474, 0.6003], ["Se", "4b", 0.2277, 0.1572, 0.635]], "relaxed_in": "r²SCAN", "starting_structure": "a calculated one from the Materials Project"}, "ground_state": {"method": "r²SCAN", "program": "our DFT code", "energy_above_hull_meV_per_atom": 0, "magnetic_order": "none"}, "notes_on_the_results": {"notes": ["Aligned by the mean electrostatic potential, HSE06's valence-band top lies 0.62 eV below r²SCAN's, and its conduction-band bottom 0.15 eV above r²SCAN's, whose gap is 0.80 eV with the supercell's settings. Unless it is said below, a deep level stays put while those edges move, so its depth changes by that edge's shift.", "The level (0/−1) isn't given: a further hole may well be held like the one before it, but this method can't show how deeply. It isn't known whether the defect can turn positive. At a charge of −1 the hole has a wide orbital made of the band's own states, so that hole's energy is counted from the valence-band top, and moves with it from r²SCAN to HSE06.", "At a charge of −2, its 4 nearest Se (at first 2.64 to 2.68 Å away) move about 0.2 Å inwards. At a charge of −1, with one unpaired electron, its 4 nearest Se (at first 2.64 to 2.68 Å away) move about 0.2 Å inwards.", "The following capture's numbers are only for information, and aren't settled, since a carrier has a wide orbital, which so small a cell confines. At a charge of −1 the defect can capture an electron from the conduction-band bottom, which frees 1.27 eV. The atoms then move, by 0.6 amu^½ Å in mass-weighted distance, and give 0.05 eV to phonons, so the emission peaks at 1.22 eV. Of that relaxation, 0.04 eV is the correction for the cell's size, mostly for the ions' polarisation beyond it. The motion and its forces are only those within the cell. They relax too little within the cell for the phonons' energy to be told from noise, but by a classical estimate the band is 0.12 eV wide at half its height at 300 K. The two states' parabolas cross 7.7 eV up, which is the classical barrier to capture without light. Any error in HSE06's gap passes into these energies.", "These further numbers aren't settled. By r²SCAN's own states, at +2, +1, 0, −1 and −2, (0/−1) lies 1.97 eV inside the valence band. A carrier in a wide orbital is counted from its band edge there, and moves with it from r²SCAN to HSE06. The energy of so spread a hole depends on the cell. At its one k-point, the perfect crystal's highest filled level lies 0.20 eV below the valence-band top.", "With the Fermi level at the conduction-band bottom, Cu on Cd's site and a distant vacancy of Cu together cost 0.6 eV less, so there this vacancy may turn into such a pair.", "These numbers aren't settled, and are only for information. With the Fermi level at the valence-band top, the formation energy came out at 1.95 eV or less at a charge of 0. A bound isn't a run's energy, but that of the next charge with a weakly bound carrier added.", "With the Fermi level at the valence-band top, the formation energy is 3.31 eV at a charge of +2 and 3.47 eV at +1. By these runs those charges are never stable, and in a larger cell the defect may not keep them.", "With the Fermi level less than 0.41 eV below the conduction-band bottom its energy is below zero, so it would form until it had pushed the Fermi level back."]}, "run_times": {"this_property": ["Our DFT code, r²SCAN single point (16 atoms, 36 k-points): 22 s on 4 vCPUs (AMD EPYC).", "Our DFT code, HSE06 single point with band energies (16 atoms, 54 k-points, bands at 1 k-point): 3.5 min on 16 vCPUs (AMD EPYC).", "Our DFT code, r²SCAN single point with band energies (16 atoms, 54 k-points, bands at 4 k-points): 33 s on 4 vCPUs (AMD EPYC).", "Our DFT code, r²SCAN DFPT Γ-point phonons, permittivity and Born charges with their ground state (16 atoms, 120 k-points, further k-points of its own for the field's response): 5.0 min on 16 vCPUs (AMD EPYC).", "pydefect, finite-size charge corrections, 14 runs: 2 to 3 s each on 4 vCPUs, summing to 30 s.", "Its runs, timed or not, include those on the perfect crystal, and any on an element, but not those behind its hull of competing phases."]}}